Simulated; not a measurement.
{"formula": "MgTe2O5", "space_group": "Pbcn", "property": "elastic stiffness", "method": {"name": "r²SCAN, from the stresses under strains of about 1% with the atoms relaxed, at 0 K", "program": "dft", "known_error": "In our tests of r²SCAN on semiconductors and insulators without moments, the bulk modulus was typically 6% from the measured one (167 crystals), and the shear modulus 4%, mostly too high (57)."}, "notes": ["The constants are the independent ones, in Voigt's notation, with x along a and y in the plane of a and b.", "The first three moduli are a polycrystal's, as Hill's means of Reuss's and Voigt's bounds, and they give the sound speeds and the Debye temperature. The hydrostatic bulk modulus is a single crystal's, in the limit of zero pressure. The minimum conductivity is Cahill's estimate of what vibrations alone would carry in the same solid fully disordered, at high temperature, and isn't the crystal's.", "An elastically stable crystal can still have unstable vibrations.", "The values leave out spin–orbit coupling.", "The remaining notes are on the crystal's structure and ground state.", "The gap in r²SCAN is typically 20 to 30% too narrow, by our tests."], "values": {"bulk_modulus_GPa": 65.3, "shear_modulus_GPa": 39.8, "young_modulus_GPa": 99.3, "poisson_ratio": 0.25, "elastically_stable": true, "elastic_constants_GPa": {"C11": 115, "C12": 30.1, "C13": 55.8, "C22": 125, "C23": 38.7, "C33": 99.1, "C44": 36.6, "C55": 58.5, "C66": 40.8}, "density_g_per_cm3": 5.11, "hydrostatic_bulk_modulus_GPa": 65.3, "bulk_modulus_bounds_GPa": [65.3, 65.3], "shear_modulus_bounds_GPa": [38.2, 41.5], "universal_anisotropy_index": 0.44, "bulk_over_shear_modulus": 1.64, "young_moduli_along_x_y_z_GPa": [82.8, 109, 67.0], "linear_compressibilities_along_x_y_z_per_TPa": [4.72, 5.17, 5.41], "longitudinal_sound_speed_km_per_s": 4.81, "transverse_sound_speed_km_per_s": 2.79, "mean_sound_speed_km_per_s": 3.1, "debye_temperature_K": 377, "minimum_lattice_thermal_conductivity_W_per_m_K": 0.97}, "structure": {"cell": {"a": 7.291, "b": 10.697, "c": 5.988}, "sites": [["Mg", "4c", 0, 0.0574, 0.25], ["Te", "8d", 0.1347, 0.3455, 0.009], ["O", "4c", 0, 0.4372, 0.25], ["O", "8d", 0.1485, 0.066, 0.5504], ["O", "8d", 0.1897, 0.2051, 0.1832]], "relaxed_in": "r²SCAN", "starting_structure": "a measured one from the Crystallography Open Database"}, "ground_state": {"method": "r²SCAN", "program": "dft", "energy_above_hull_meV_per_atom": 10, "magnetic_order": "none"}, "run_times": {"this_property": ["r²SCAN relaxation in a fixed cell for the elastic constants, 7 runs (32 atoms, 54 k-points): from 20 s (4 steps) to 37 s (7 steps) on 16 vCPUs (AMD EPYC), summing to 3.7 min."]}}